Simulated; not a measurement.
{"formula": "W2OF8", "space_group": "P1", "property": "phonon spectrum", "method": {"name": "harmonic phonons by finite displacements in r²SCAN+U+rVV10", "program": "The DFT code for the forces and phonopy 4.13 for the interpolation, with our own scripts for the force constants and sums", "known_error": "In our tests of r²SCAN on magnetic insulators, mostly with a U, the highest optical frequency at Γ, without any longitudinal shift, was typically 1% from the measured one and at worst 35% (17 crystals), and the entropy, which lacks the spins' part, up to 22% too low (4)."}, "notes": ["The force constants are from frozen waves at 8 distinct wavevectors, on a superlattice that is at least 9 Å across. One further wave was calculated apart, and the interpolation doesn't use it.", "The LO–TO splitting is from Born charges and ε∞ found by perturbation theory with PBEsol+U, on the crystal as relaxed in PBEsol+U, with a U of 6.2 eV on W, so the longitudinal modes and the highest frequency are less sure than the rest.", "The optical frequencies at Γ are without the shift of the longitudinal modes.", "The sums over the modes are given whether or not the crystal survives to each temperature, and leave out anharmonicity, thermal expansion and the spins' part.", "An instability between the calculated wavevectors could be missed, as could a weak one to a uniform strain.", "The Debye temperature is that of a Debye spectrum with the same mean frequency, and can lie far from the usual one, which rests on the sound waves.", "The dispersion's lines are in the reciprocal axes of the conventional cell, and run from Γ up to the wave that doubles the primitive cell. A point with * is interpolated, which is least sure for the lowest branches, and can make a real mode imaginary. At ζ = 0 the longitudinal modes have their shift for that direction. On a superlattice under 10 Å across, a low mode with * can be off by half or more, as one was in our test of HfVGe. Here the interpolation may well make the lowest modes too soft.", "Wavevectors q are in the reciprocal axes of the conventional cell.", "The values leave out spin–orbit coupling.", "The remaining notes are on the crystal's structure and ground state.", "The magnetic orders were compared without spin–orbit coupling, which is strong on W, and can change which is lowest.", "r²SCAN+U+rVV10 can choose the wrong magnetic order, or give one to a crystal that really has none.", "A U can give moments to a compound with one d electron that really has none, as it does the metal SrVO₃, and VO₂, whose ions really pair.", "With a U, an order of the d orbitals can distort a crystal far more than it really does."], "caution": "Some of these results are doubtful; see the notes after them.", "values": {"has_imaginary_modes": false, "highest_frequency_cm-1": 974, "optical_frequencies_at_gamma_cm-1": [77, 100, 108, 118, 126, 136, 141, 156, 169, 180, 185, 197, 202, 234, 274, 290, 301, 308, 311, 389, 390, 421, 436, 629, 653, 674, 678, 690, 724, 900], "highest_longitudinal_frequency_at_gamma_cm-1": 974, "frequencies_at_zone_boundary_cm-1": {"q = (0, 1/2, 0)": [28, 39, 57, 63, 105, 114, 121, 126, 134, 143, 153, 161, 167, 186, 204, 214, 224, 278, 290, 300, 306, 320, 385, 388, 430, 443, 638, 666, 680, 681, 722, 727, 903], "q = (1/2, 0, 0)": [28, 42, 56, 70, 86, 95, 114, 133, 138, 143, 153, 172, 179, 188, 200, 209, 233, 279, 285, 299, 308, 320, 386, 391, 423, 439, 630, 654, 683, 692, 725, 744, 901], "q = (0, 0, 1/2)": [37, 42, 43, 49, 102, 107, 121, 126, 139, 150, 174, 179, 183, 184, 195, 223, 238, 258, 282, 304, 306, 330, 380, 411, 439, 483, 630, 654, 669, 684, 710, 720, 918], "q = (1/2, 0, 1/2)": [41, 48, 51, 56, 69, 118, 120, 128, 148, 152, 160, 169, 178, 190, 201, 210, 233, 257, 281, 306, 307, 333, 382, 412, 427, 442, 630, 654, 684, 707, 719, 728, 910], "q = (0, 1/2, 1/2)": [45, 51, 54, 62, 92, 96, 118, 131, 140, 156, 159, 170, 179, 197, 202, 213, 236, 251, 279, 306, 308, 334, 377, 421, 430, 446, 630, 663, 684, 695, 702, 726, 908], "q = (1/2, 1/2, 0)": [47, 54, 60, 65, 89, 106, 117, 123, 131, 141, 156, 160, 177, 184, 207, 214, 231, 278, 279, 300, 316, 321, 384, 387, 433, 444, 647, 665, 684, 692, 701, 730, 903], "q = (1/2, 1/2, 1/2)": [52, 55, 63, 66, 78, 101, 120, 140, 148, 155, 158, 162, 167, 192, 197, 211, 230, 250, 277, 308, 314, 335, 379, 411, 432, 439, 646, 663, 686, 694, 701, 723, 907]}, "dispersion_cm-1": {"(ζ, 0, 0)": {"ζ = 0": [0, 0, 0, 77, 101, 108, 118, 126, 136, 142, 156, 169, 182, 185, 200, 204, 234, 282, 291, 302, 309, 312, 389, 390, 424, 436, 629, 654, 675, 690, 724, 746, 903], "ζ = 1/4*": [14, 25, 37, 73, 98, 107, 110, 125, 138, 143, 157, 169, 184, 192, 197, 204, 233, 281, 288, 301, 308, 317, 388, 391, 423, 438, 630, 654, 679, 691, 725, 745, 902], "ζ = 1/2": [28, 42, 56, 70, 86, 95, 114, 133, 138, 143, 153, 172, 179, 188, 200, 209, 233, 279, 285, 299, 308, 320, 386, 391, 423, 439, 630, 654, 683, 692, 725, 744, 901]}, "(0, ζ, 0)": {"ζ = 0": [0, 0, 0, 77, 102, 113, 119, 128, 138, 142, 156, 169, 184, 186, 197, 203, 234, 280, 290, 302, 309, 312, 389, 392, 431, 438, 636, 663, 675, 685, 723, 726, 910], "ζ = 1/4*": [14, 25, 41, 70, 105, 113, 121, 126, 136, 143, 157, 165, 172, 188, 200, 210, 228, 279, 290, 301, 308, 316, 387, 390, 429, 442, 638, 663, 677, 684, 723, 726, 907], "ζ = 1/2": [28, 39, 57, 63, 105, 114, 121, 126, 134, 143, 153, 161, 167, 186, 204, 214, 224, 278, 290, 300, 306, 320, 385, 388, 430, 443, 638, 666, 680, 681, 722, 727, 903]}, "(0, 0, ζ)": {"ζ = 0": [0, 0, 0, 77, 101, 108, 120, 126, 137, 141, 156, 180, 184, 195, 202, 218, 234, 274, 290, 301, 308, 317, 389, 421, 436, 485, 631, 655, 674, 679, 708, 725, 959], "ζ = 1/4*": [20, 24, 46, 66, 99, 109, 112, 126, 136, 151, 160, 181, 184, 191, 198, 224, 231, 270, 287, 299, 308, 323, 385, 417, 438, 484, 631, 655, 671, 682, 709, 723, 939], "ζ = 1/2": [37, 42, 43, 49, 102, 107, 121, 126, 139, 150, 174, 179, 183, 184, 195, 223, 238, 258, 282, 304, 306, 330, 380, 411, 439, 483, 630, 654, 669, 684, 710, 720, 918]}}, "density_of_states": {"bin_width_cm-1": 50, "percent_of_modes": [6, 9, 14, 15, 8, 6, 9, 4, 8, 0, 0, 0, 3, 9, 6, 0, 0, 0, 3, 0]}, "mean_frequency_cm-1": 316, "mean_frequency_by_element_cm-1": {"W": 182, "O": 473, "F": 330}, "debye_temperature_of_the_mean_frequency_K": 606, "widest_gap_cm-1": 142, "branch_groups": [{"branches": 17, "range_cm-1": [0, 238], "kinetic_energy_percent": {"F": 71, "W": 26}}, {"branches": 2, "range_cm-1": [247, 292], "kinetic_energy_percent": {"F": 65, "W": 27}}, {"branches": 3, "range_cm-1": [298, 335], "kinetic_energy_percent": {"F": 51, "O": 42}}, {"branches": 4, "range_cm-1": [377, 487], "kinetic_energy_percent": {"F": 93}}, {"branches": 6, "range_cm-1": [628, 750], "kinetic_energy_percent": {"F": 90}}, {"branches": 1, "range_cm-1": [892, 974], "kinetic_energy_percent": {"O": 92}}], "zero_point_energy_meV_per_atom": 58.8, "vibrational_free_energy_meV_per_atom": {"50 K": 58, "100 K": 55, "200 K": 41, "298 K": 18, "600 K": -88, "1000 K": -284}, "vibrational_entropy_J_per_K_mol_atoms": {"50 K": 3.4, "100 K": 8.8, "200 K": 18.3, "298 K": 25.6, "600 K": 40.9, "1000 K": 53.0}, "isochoric_heat_capacity_J_per_K_mol_atoms": {"50 K": 5.2, "100 K": 10.6, "200 K": 16.7, "298 K": 19.9, "600 K": 23.3, "1000 K": 24.3}, "isochoric_specific_heat_at_298_K_J_per_g_K": 0.408, "mean_on_site_force_constant_N_per_m": {"W": 756, "O": 298, "F": 176}, "rms_displacement_along_one_axis_at_298_K_Å": null, "rms_displacement_along_one_axis_at_0_K_Å": null, "rms_displacement_by_axis_at_298_K_Å": null}, "structure": {"cell": {"a": 4.843, "b": 4.854, "c": 6.525, "alpha": 85.09, "beta": 75.59, "gamma": 78.18}, "sites": [["W", "1a", 0, 0, 0], ["W", "1a", 0.113, 0.2393, 0.4952], ["O", "1a", 0.0647, 0.1158, 0.246], ["F", "1a", 0.1458, 0.3239, 0.7977], ["F", "1a", 0.2619, 0.5498, 0.3574], ["F", "1a", 0.3735, 0.8125, 0.9046], ["F", "1a", 0.4723, 0.0183, 0.4853], ["F", "1a", 0.6403, 0.2225, 0.0102], ["F", "1a", 0.7435, 0.4374, 0.5867], ["F", "1a", 0.8294, 0.7021, 0.1372], ["F", "1a", 0.9657, 0.9174, 0.6973]], "relaxed_in": "r²SCAN+U+rVV10 (U = 3 eV on W)", "starting_structure": "a calculated one from the Alexandria database"}, "ground_state": {"method": "r²SCAN+U+rVV10", "program": "dft", "energy_above_hull_meV_per_atom": 36, "magnetic_order": "antiferromagnetic"}, "notes_on_the_results": {"notes": ["No mode is imaginary at the wavevectors that were calculated. Between them the interpolation dips to 25i cm⁻¹ in a few modes, which is probably its own error. Calculated directly at q = (1/5, −1/5, 0), where it gave 24i, the lowest mode is 29 cm⁻¹. At its other dips, calculated directly, the lowest mode is 22 cm⁻¹ at q = (1/8, 1/8, 1/4). The interpolation dips at q = (1/8, 1/8, −1/8) too, where there is no direct result.", "The zone's boundary is listed only where a wave doubles the cell. The softest mode there has 70% of its kinetic energy on W and 26% on F, and moves the atoms mostly along a.", "The displacements are unsettled and may be far off, and the sums at 50 to 200 K are less sure than the rest, since they rest on the longest waves, which the interpolation makes too soft.", "The forces are those of its calculated antiferromagnetic order at 0 K.", "Its d or f orbitals are ordered, and how its modes split depends on which of their states the search found.", "The remaining notes are on the crystal's structure and ground state.", "The crystal's relaxation began in space group Cm with 11 atoms in the primitive cell, and didn't keep that symmetry.", "A U works against bonds between atoms of Mo or W, and favours moments in their place. In this crystal, atoms of Mo or W have moments, and their polyhedra share edges or faces. Not all such neighbours really bond. But if these do, their moments, their couplings and the gap may be false, and a form with shorter bonds may be more stable. An oxide may also seem much more stable than it is: of 36 with such moments, the U lowered the energy above the hull in 28, and by over 100 meV per atom in 11.", "The gap in r²SCAN+U+rVV10 may be too narrow, but a U on Mo or W can also open a gap in a crystal that is really a metal."]}, "run_times": {"this_property": ["r²SCAN+U+rVV10 single point, 366 runs (spin-polarised): from 25 s (22 atoms, 96 k-points) to 5.5 min (110 atoms, 20 k-points) on 16 vCPUs, summing to 10 h.", "PBEsol+U single point, 4 runs (22 atoms, spin-polarised): from 13 s (18 k-points, light settings) to 39 s (36 k-points) on 4 vCPUs (AMD EPYC), summing to 1.7 min.", "PBEsol+U search for the lowest filling of the orbitals, 2 runs (22 atoms, spin-polarised, light settings): 22 s (8 k-points) and 99 s (12 k-points) on 4 vCPUs (AMD EPYC).", "PBEsol+U relaxation, 3 runs (22 atoms, spin-polarised): from 16 s (36 k-points, 2 steps) to 59 s (36 k-points, 18 steps) on 16 vCPUs (AMD EPYC), summing to 1.9 min.", "PBEsol+U single point with band energies, 2 runs (22 atoms, 112 k-points, spin-polarised): 47 s (bands at 111 k-points) and 58 s (bands at 84 k-points) on 16 vCPUs (AMD EPYC).", "PBEsol+U DFPT permittivity and Born charges with their ground state (22 atoms, 45 k-points, further k-points of its own for the field's response, spin-polarised): 2.3 min on 16 vCPUs (AMD EPYC).", "phonopy, phonon spectrum and thermal properties from given force constants (11 atoms): 6 s on 4 vCPUs (AMD EPYC).", "phonopy, phonon density of states from given force constants (11 atoms): 3 s on 4 vCPUs (AMD EPYC).", "phonopy, phonon dispersion from given force constants (11 atoms): 2 s on 4 vCPUs (AMD EPYC).", "Together these used 166 vCPU-hours."]}}